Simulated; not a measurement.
{"formula": "AgTiVO5", "space_group": "C2/c", "property": "spin–orbit splittings at the band edges", "method": {"name": "r²SCAN with spin–orbit coupling", "program": "dft", "known_error": "In our tests on 11 semiconductors with no atom heavier than tellurium, r²SCAN's split-off energies were typically 5% under the measured ones (in Carrier and Wei, arXiv:cond-mat/0403409), while its gaps are usually too narrow, and its spin splittings have had only one test against measurement (Sakano et al., arXiv:1205.3005)."}, "notes": ["The bands, and so the gap, were made self-consistent with spin–orbit coupling, with no atom moved.", "The crystal has an inversion, which with time reversal keeps every level twofold, so no band's spins are split.", "Coordinates of k are in the reciprocal axes of the conventional cell.", "The remaining notes are on the crystal's structure and ground state.", "r²SCAN puts Cu's and Ag's filled d levels too high, so such a compound's gap is typically 0.8 to 1.5 eV too narrow, and can close."], "structure": {"cell": {"a": 6.849, "b": 8.91, "c": 7.201, "beta": 113.61}, "sites": [["Ag", "4e", 0, 0.3223, 0.25], ["Ti", "4a", 0, 0, 0], ["V", "4e", 0, 0.6787, 0.25], ["O", "4e", 0, 0.061, 0.25], ["O", "8f", 0.0977, 0.2067, 0.6161], ["O", "8f", 0.1994, 0.4328, 0.9123]], "relaxed_in": "r²SCAN", "starting_structure": "a calculated one from the Alexandria database"}, "values": {"r²SCAN_gap_without_the_coupling_eV": 1.61, "r²SCAN_gap_with_the_coupling_eV": 1.57, "valence_top_at": "near k = (0.21, 0.21, −0.12)", "conduction_bottom_at": "zone-boundary point k = (0, 1, 0)", "valence_spin_splitting_meV": 0, "valence_spin_splitting_coefficient_α_eV_Å": 0, "conduction_spin_splitting_meV": 0, "conduction_spin_splitting_coefficient_α_eV_Å": 0}, "ground_state": {"method": "r²SCAN", "program": "dft", "energy_above_hull_meV_per_atom": 27, "magnetic_order": "none"}, "notes_on_the_results": {"notes": ["Without the coupling, neither edge is a threefold level that lies clear of the other bands, so no split-off energy is given."]}, "run_times": {"this_property": ["r²SCAN+SOC single point with band energies (16 atoms, 48 k-points, with a search for the band edges over many further k-points): 22 s on 16 vCPUs (AMD EPYC)."]}}